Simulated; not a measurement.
{"formula": "Ag2Ta4O11", "space_group": "R-3c", "property": "Seebeck coefficient against doping and temperature", "of": {"carriers": "holes"}, "method": {"name": "Boltzmann equation at a constant relaxation time, on HSE06's bands with spin–orbit coupling, as our own script fitted them to its levels and r²SCAN's", "program": "The DFT code and BoltzTraP2 26.3.1", "known_error": "In our only tests with gaps over 1 eV in r²SCAN, on three oxides and TiCoSb, whose gaps reach 2.2 eV, it fell short of all 14 measured coefficients, typically by a third. Our checks add no k-points between the lines that a note describes, so a value can occasionally be off by several times what they show, above all where many bands cross near an edge, as in a supercell."}, "notes": ["Each mass is that of one parabolic band with as many holes and the same conductivity or Seebeck coefficient.", "The values without an axis are for grains of all orientations side by side.", "While one sign of carrier conducts, the coefficient depends on how the relaxation time changes with energy, and not on its length. The second set of values has scattering in proportion to the density of states, which in doped crystals missed measurements by more, nearly always falling short, and sometimes had the wrong sign.", "Doping only moves the Fermi level in the static crystal's bands, which is crude at 10²¹ per cm³. Phonon drag and polarons are left out, and whether the crystal can be so doped or so heated isn't calculated.", "The remaining notes are on the crystal's structure and ground state.", "r²SCAN puts Cu's and Ag's filled d levels too high, so such a compound's gap is typically 0.8 to 1.5 eV too narrow, and can close."], "caution": "Some of these results are doubtful; see the notes after them.", "structure": {"cell": {"a": 6.213, "c": 36.957}, "sites": [["Ag", "12c", 0, 0, 0.1707], ["Ta", "6b", 0, 0, 0], ["Ta", "18e", 0.3635, 0, 0.25], ["O", "12c", 0, 0, 0.0932], ["O", "18e", 0.752, 0, 0.25], ["O", "36f", 0.0347, 0.2768, 0.531]], "relaxed_in": "r²SCAN", "starting_structure": "a calculated one from the Materials Project"}, "values": {"net_doping_per_cm3": [1e+18, 1e+19, 1e+20, 1e+21], "seebeck_coefficient_microvolt_per_K": {"300 K": [728, 530, 333, 146], "600 K": [808, 609, 411, 216], "900 K": [848, 650, 452, 255]}, "seebeck_coefficient_with_scattering_by_density_of_states_microvolt_per_K": {"300 K": [679, 481, 284, 96], "600 K": [768, 569, 371, 178], "900 K": [819, 621, 423, 228]}, "seebeck_coefficient_by_axis_microvolt_per_K": {"a": {"300 K": [717, 518, 322, 140], "600 K": [809, 611, 413, 221], "900 K": [857, 659, 461, 265]}, "c": {"300 K": [736, 538, 340, 149], "600 K": [807, 608, 410, 214], "900 K": [null, null, null, null]}}, "conductivity_over_relaxation_time_1e18_per_ohm_m_s": {"300 K": [0.0072, 0.072, 0.71, 5.9], "600 K": [0.0041, 0.041, 0.4, 3.7], "900 K": [0.0029, 0.029, 0.29, 2.7]}, "conductivity_over_relaxation_time_by_axis_1e18_per_ohm_m_s": {"a": {"300 K": [0.0042, 0.042, 0.4, 3.2], "600 K": [0.0023, 0.022, 0.22, 2.0], "900 K": [0.0016, 0.016, 0.16, 1.5]}, "c": {"300 K": [0.013, 0.13, 1.3, 11], "600 K": [0.0077, 0.077, 0.77, 7.0], "900 K": [null, null, null, null]}}, "fermi_level_below_the_valence_band_top_eV": {"300 K": [-0.17, -0.11, -0.04, 0.03], "600 K": [-0.39, -0.27, -0.15, -0.03], "900 K": [-0.64, -0.46, -0.28, -0.09]}, "conductivity_mass_in_electron_masses": {"300 K": [3.9, 3.9, 4.0, 4.8], "600 K": [6.9, 6.9, 7.0, 7.7], "900 K": [9.7, 9.7, 9.8, 10]}, "seebeck_mass_in_electron_masses": {"300 K": [6.2, 6.2, 6.2, 5.9], "600 K": [5.7, 5.7, 5.7, 5.5], "900 K": [5.2, 5.2, 5.2, 5.1]}, "highest_power_factor_over_relaxation_time_1e10_W_per_m_K2_s": {"300 K": 13, "600 K": 17, "900 K": 18}, "doping_at_that_power_factor_per_cm3": {"300 K": 7e+20, "600 K": 1e+21, "900 K": 1e+21}, "seebeck_coefficient_at_that_power_factor_microvolt_per_K": {"300 K": 178, "600 K": 216, "900 K": 255}, "gap_of_these_bands_eV": 4.1}, "ground_state": {"method": "r²SCAN", "program": "dft", "energy_above_hull_meV_per_atom": 0, "magnetic_order": "none"}, "notes_on_the_results": {"notes": ["The bands are r²SCAN's, corrected by a fit to HSE06's own levels at 34 k-points. Near the edges the fit misses a point that is left out of it by about 3 meV, on average.", "The bands have a gap of 4.10 eV, against a gap of 2.85 eV in r²SCAN with spin–orbit coupling.", "The sums count the calculated bands' states within 1.2 eV of the band edges, with BoltzTraP2's limit on the Fermi function's argument (fd._FD_XMAX) set to 60. For the second set, our script finds the mean squared velocity at each energy in bins of 0.005 meV, on up to eight randomly shifted k-meshes.", "BoltzTraP2 interpolated the bands from 636 k-points that symmetry leaves distinct, and misses further points near the edges by about 1 meV. The crystal's lattice planes lie up to 12.3 Å apart, so each k-point near a band edge was put on a line of 16 across the zone, at right angles to those planes. As a check, the sums were repeated with lines of half as many, and with a Fourier series that is smoother from one line to the next, each time with other random shifts. That changes the given tables of Seebeck coefficients and conductivities by 5% or less, with a coefficient's size taken as at least 86 μV/K and at most 500. Any that it changes by over 5%, or doesn't give, is null, as is an axis's coefficient wherever its conductivity is. So is any mass or power factor that rests on one, or itself changes by over 10%, or whose best doping isn't settled.", "The highest power factor is sought among the dopings of 10¹⁷ to 10²¹ per cm³ that give the coefficient the carriers' own sign, and leave the Fermi level within 0.5 eV of the gap. At 600 and 900 K it is still rising at one of those limits."]}, "run_times": {"this_property": ["r²SCAN+SOC single point with band energies, 6 runs (34 atoms, 32 k-points): from 17 s (bands at 9 k-points) to 77 s (bands at 30 k-points) on 16 vCPUs, summing to 4.0 min.", "Gaussian-process model of a hybrid's correction to the bands, 3 runs: 2 s each on 4 vCPUs (AMD EPYC), summing to 6 s.", "HSE06+SOC single point with band energies, 5 runs (34 atoms, 16 k-points, bands at 6 k-points, light settings): 5.7 to 7.0 min each on 32 vCPUs (Intel Xeon), summing to 32 min.", "r²SCAN+SOC single point with band energies, 12 runs (34 atoms, 32 k-points): from 51 s to 9.1 min (both of those: bands at 48 k-points) on 16 vCPUs (Intel Xeon), summing to 41 min.", "BoltzTraP2, band interpolation and Boltzmann transport, 3 runs (34 atoms, 30 bands): from 22 s (324 irreducible k-points) to 33 s (636 irreducible k-points) on 4 vCPUs (AMD EPYC), summing to 80 s.", "Together these used 29 vCPU-hours."]}}